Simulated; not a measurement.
{"formula": "LiCa2PuTe4", "space_group": "P2/m", "property": "refractive index and optical absorption", "method": {"name": "r²SCAN+rVV10 by independent particles, moved to HSE06's gap, without excitons, local fields, phonons or spin–orbit coupling", "program": "dft", "known_error": "We have no test on magnets, and in our tests on 54 other crystals with direct gaps over 1.2 eV, it missed the refractive index measured below the gap by 3% on average."}, "notes": ["Spin–orbit coupling, which is left out, splits a partly filled f shell, and may change the gap and this spectrum markedly.", "The onsets share the error of HSE06's gap. We have no test on such magnets, and in our tests on four magnetic dioxides of actinides HSE06 missed the measured gap by 0.3 eV on average.", "The remaining notes are on the crystal's structure and ground state.", "A partly filled 5f shell has several states in r²SCAN, and a calculation can end in one that is up to 0.1 eV per atom above the lowest, with another gap and another ranking of the magnetic orders.", "With moments on an open 5f shell, the gap in r²SCAN+rVV10 was typically one to two thirds of HSE06's in our tests, both without spin–orbit coupling, which may narrow them.", "r²SCAN+rVV10 can choose the wrong magnetic order, or give one to a crystal that really has none."], "caution": "Some of these results are doubtful; see the notes after them.", "structure": {"cell": {"a": 7.639, "b": 4.486, "c": 7.662, "beta": 109.13}, "sites": [["Li", "1a", 0, 0, 0], ["Ca", "1f", 0, 0.5, 0.5], ["Ca", "1g", 0.5, 0, 0.5], ["Pu", "1e", 0.5, 0.5, 0], ["Te", "2m", 0.2471, 0, 0.7563], ["Te", "2n", 0.247, 0.5, 0.2442]], "relaxed_in": "r²SCAN+rVV10", "starting_structure": "a calculated one from the Alexandria database"}, "values": {"refractive_index_at_long_wavelengths": 2.6, "electronic_permittivity": 6.76, "refractive_index_at_589_nm": 2.83, "refractive_index_at_589_nm_by_polarisation": {"at 40° from a": 2.74, "at 21° from c": 2.87, "along b": 2.89}, "birefringence_at_long_wavelengths": 0.113, "birefringence_at_589_nm": 0.156, "abbe_number": null, "onset_of_direct_absorption_at_1_per_μm_eV": 1.65, "onset_above_band_gap_eV": 0.22, "onset_of_direct_absorption_at_10_per_μm_eV": 2.87, "direct_absorption_at_589_nm_per_μm": 2.8, "efficiency_of_an_ideal_solar_cell_0.5_μm_thick_by_direct_absorption_percent": 26.7}, "ground_state": {"method": "r²SCAN+rVV10", "program": "dft", "energy_above_hull_meV_per_atom": 30, "magnetic_order": "antiferromagnetic"}, "notes_on_the_results": {"notes": ["Every transition is moved up by 0.72 eV, which makes the least direct gap 1.43 eV, as in HSE06. That is also its band gap.", "The transition across r²SCAN+rVV10's least direct gap is weak: its Kane energy 2|p|²/m is 0.02 eV, as a mean over polarisations. The first transition at that point whose mean Kane energy is 1 eV or more lies 1.75 eV higher.", "The polarisations' onsets lie close together: their spread, from where one reaches 1 per μm to where all do, is 0.08 eV.", "Up to 8 eV, the mean ε₂, smoothed by 0.1 eV, has a peak of 10 at 6.4 eV.", "Light of 589 nm lies above the direct gap, so the index there is the real part of a complex one, which we haven't tested and which can change fast with the wavelength. The mean index rises by 0.0455 from 656 to 486 nm, for an Abbe number of 40.4, which doesn't count, since the crystal absorbs at or near those wavelengths.", "Sunlight (AM1.5G) offers 31.6 mA/cm² above the band gap of 1.43 eV, of which a film 500 nm thick on a mirror, with no reflection at its front, absorbs 25.7. With only the radiative loss of a perfect absorber with that gap, a film's efficiency would be 26.7%. That is as uncertain as the absorption near the edge.", "The shift exceeds the gap that it corrects, so the strength of the absorption near the edge is uncertain. Where that absorption is strong, the index is uncertain too, even at long wavelengths. In a magnet one shift for all transitions is crude, and those within an ion's own shell, which colour many such crystals, are missing. With Pu, spin–orbit coupling could lower the edge by anything from almost nothing to about 1.2 eV, and no value from this spectrum is corrected for that. If p, d or f levels of Pu and Te form a band edge, spin–orbit coupling mixes them, which can brighten a weak or forbidden transition, though not one that parity forbids. r²SCAN+rVV10 misplaces the f levels of Pu, so the transitions from or to them are unreliable.", "The remaining notes are on the crystal's structure and ground state.", "The ground state's moments on plutonium are the spins alone, without the orbital moments that spin–orbit coupling brings. The real moments on plutonium, and their order, may be quite different, or they may vanish."]}, "run_times": {"this_property": ["HSE06 single point with band energies, 2 runs (16 atoms, 16 k-points, bands at 6 k-points, spin-polarised): 22 to 48 min each on 16 vCPUs (Intel Xeon).", "PBEsol+U single point, 2 runs (16 atoms, 6 k-points, spin-polarised): 23 to 45 s each on 4 vCPUs (Intel Xeon).", "PBEsol+U search for the lowest filling of the orbitals (16 atoms, 6 k-points, spin-polarised, light settings): 5.6 min on 4 vCPUs (Intel Xeon).", "r²SCAN+rVV10 single point with independent-particle optics, 2 runs (16 atoms, 72 k-points, spin-polarised): 2.0 min (1 k-point for the optics, 70 empty bands) and 76 min (131 empty bands, k·p interpolation between the k-points) on 16 vCPUs (Intel Xeon).", "Together these used 40 vCPU-hours."]}}